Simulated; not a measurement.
{"formula": "Y2RhSi2", "space_group": "C2/m", "property": "dilute substitutional solute", "of": {"solute": "As"}, "method": {"name": "r²SCAN supercell, relaxed in a fixed cell and corrected for its strain", "program": "dft", "known_error": "In pure non-magnetic metals, plain r²SCAN missed 22 measured heats of solution by 0.13 eV on average and up to 0.5, 32 changes of volume by 0.6 Å³ and up to 3.8, with transition metals' the worst, and 18 bindings with a vacancy by 0.07 eV and up to 0.2, and all three heats at saturation were 0.3 to 0.7 eV too high; no compound was checked; no magnet was checked in this functional."}, "notes": ["One atom of As took the place of one of Si or Rh or Y in a ferromagnetic supercell of 50 atoms that repeats every 10.1 Å, and the atoms were relaxed in the fixed cell. Each of five unlike sites was calculated.", "An element's sites are numbered in the order in which the structure lists them.", "The remaining notes are on the crystal's structure and ground state.", "r²SCAN can give a metal moments that are too large, or that the real one lacks, and can choose the wrong order."], "structure": {"cell": {"a": 10.627, "b": 4.199, "c": 10.063, "beta": 119.04}, "sites": [["Y", "4i", 0.0031, 0, 0.1776], ["Y", "4i", 0.1861, 0, 0.6043], ["Rh", "4i", 0.2714, 0, 0.1205], ["Si", "4i", 0.3576, 0, 0.9352], ["Si", "4i", 0.4943, 0, 0.6231]], "relaxed_in": "r²SCAN", "starting_structure": "a calculated one from the Materials Project"}, "values": {"replaces": "Si", "site": ["Si", "4i", 0.4943, 0, 0.6231], "heat_of_solution_from_its_element_eV": -2.28, "chemical_potential_of_the_replaced_atom_for_that_heat_from_its_element_eV": -1.41, "heat_of_solution_at_saturation_eV": 0.92, "change_of_volume_Å3_per_solute_atom": 0.8}, "ground_state": {"method": "r²SCAN", "program": "dft", "energy_above_hull_meV_per_atom": 0, "magnetic_order": "ferromagnetic"}, "notes_on_the_results": {"notes": ["Its heat of solution on Si2 is −2.28 eV, counted from black As (space group Cmce, not its usual form), so dissolving it gives off heat. That is for the growth of the host that favours the solute most, with a chemical potential, counted from the element at 0 K, of −1.41 eV for Si, in equilibrium with solid Y₅Si₃ from the Materials Project and solid Y₄Rh₄Si₃ (structure by analogy). The heat would be −1.69 eV on Si1, 0.04 eV on Rh, 0.91 eV on Y2 and 2.54 eV on Y1, in the growth that favours each. So those differences needn't be site preferences. The As prefers the site of Si2 to that of Rh by 2.35 eV where the host is grown poorest in Si, the site of Si2 to that of Rh by 2.29 eV where it is poorest in Rh, and the site of Si2 to that of Rh by 1.94 eV where it is poorest in Y. At saturation the heat on Si2 is 0.92 eV, with chemical potentials, counted from the elements at 0 K, of −2.93 eV for As and −1.15 eV for Si, in equilibrium with solid YRhSi from the Materials Project and solid YAs from the Materials Project. The higher the heat at saturation, the less dissolves.", "With the As on Si2, relaxing moves the nearest atoms: 1 Si by 0.11 Å outwards; 1 Rh by 0.06 Å outwards; 6 Y by under 0.01 Å on average. The As ends 0.12 Å off the site, and as nearest neighbours has 1 Rh at 2.70 Å, 1 Si at 2.71 Å and 7 Y at 2.87 to 3.09 Å. By the cell's stress and the host's bulk modulus, each atom of As would swell the crystal by 0.8 Å³, or 4% of a mean atom's volume. The As has next to no moment. It changes the crystal's net moment by +0.10 μB.", "On Si1 the As would change the volume by +1.8 Å³, and has 3 Rh at 2.55 to 2.65 Å, 1 Si at 2.67 Å and 5 Y at 2.87 to 3.01 Å. On Rh it would change the volume by +4.9 Å³, ends 0.73 Å off the site, and has 4 Si at 2.58 to 3.07 Å and 5 Y at 2.87 to 3.05 Å. On Y2 it would change the volume by +1.3 Å³, ends 1.23 Å off the site, and has 1 Si at 2.38 Å. On Y1 it would change the volume by −3.7 Å³, and has 4 Rh at 2.60 to 3.64 Å, 7 Si at 2.86 to 3.45 Å and 1 Y at 3.29 Å.", "No site between the atoms was calculated. Each cell was relaxed again after the As had been pushed 0.3 Å off its place, so that no symmetry could hold it. That gained no more than 0.02 eV. A lower form may still have been missed. Zero-point motion and the entropy of vibrations are left out."]}, "run_times": {"this_property": ["Choice of a supercell: 2 s on 16 vCPUs (Intel Xeon).", "r²SCAN single point, 8 runs (spin-polarised): from 82 s (10 atoms, 840 k-points) to 5.0 min (50 atoms, 168 k-points) on 16 vCPUs, summing to 25 min.", "r²SCAN relaxation in a fixed cell, 15 runs (50 atoms, 16 k-points, spin-polarised): from 41 s (4 steps) to 1.7 min (7 steps) on 16 vCPUs (AMD EPYC), summing to 18 min.", "Together these used 11 vCPU-hours.", "Its runs, timed or not, include those on the perfect crystal, but not any shared ones behind its elements' energies and its competing phases."]}}